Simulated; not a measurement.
{"formula": "BeSnAs2", "space_group": "I-42d", "property": "point defect", "of": {"defect": "O on As's site"}, "method": {"name": "r²SCAN supercell at one k-point, searched from several starting structures in PBEsol, corrected for its size, and set against HSE06's band edges", "program": "VASP 6.6.1, with our DFT code for the band edges and the permittivity, and pydefect 0.10.1 for the correction", "known_error": "Twenty donors' levels were 0.15 eV from measured ones on average, but the seven deeper than 0.1 eV were 0.4 off and the worst 1.4; formation energies were 0.5 eV off for Schottky and Frenkel pairs, nearly all in halides, and a like calculation of neutral oxygen vacancies was 0.8 eV off."}, "notes": ["Charges from +1 to −3 were calculated, in a supercell of 48 atoms whose images lie 10.5 Å apart. There, at one mean-value k-point, away from Γ, VASP relaxed 17 defect structures with PBEsol, and then, with r²SCAN, the best at each charge that the defect held. A relaxation stops, often at its first step in the second functional, once it is predicted to gain under 4 meV more in the first or 8 meV in the second, and that gain is counted. One that runs out of steps may have up to 50 meV left. The size correction (after Kumagai and Oba) uses a static permittivity of 13.2 to 13.3 by axis.", "O₂ is taken as no richer than at 1000 K and 1 bar, and all else is at 0 K.", "The remaining notes are on the crystal's structure and ground state.", "With spin–orbit coupling a gap in r²SCAN is usually too narrow, so it needn't be nearer the real one than the gap without."], "caution": "Some of these results are doubtful; see the notes after them.", "values": {"host_band_gap_eV": 1.33, "stable_charges": [1, 0, -1, -2], "transition_levels": [{"charges": "+1/0", "above_valence_band_eV": 0.03, "below_conduction_band_eV": 1.31}, {"charges": "0/-1", "above_valence_band_eV": 0.09, "below_conduction_band_eV": 1.24}, {"charges": "-1/-2", "above_valence_band_eV": 0.98, "below_conduction_band_eV": 0.35}], "formation_energy_with_fermi_level_at_valence_band_top_eV": {"+1": 3.78, "0": 3.81, "-1": 3.9, "-2": 4.88, "-3": 6.24}, "formation_energy_with_fermi_level_in_mid_gap_eV": 3.24, "growth_for_these_energies": {"favours_the_defect": "most", "chemical_potentials_from_elements_at_0_K_eV": {"O": -5.11, "As": -0.01}, "in_equilibrium_with": ["solid SnAs (structure by analogy)", "solid BeO from the Materials Project"]}, "unpaired_electrons": {"+1": 0, "0": 1, "-1": 0, "-2": 1}, "capture_of_a_carrier": {"charge_before": -2, "captures": "hole", "zero_phonon_line_eV": 0.98, "relaxation_energy_eV": 0.13, "mean_phonon_energy_meV": 28, "huang_rhys_factor": 4.7, "classical_barrier_to_nonradiative_capture_eV": 1.37, "emission_peak_if_radiative_eV": 0.85, "emission_width_at_300_K_eV": 0.2}}, "structure": {"cell": {"a": 5.613, "c": 11.295}, "sites": [["Be", "4a", 0, 0, 0], ["Sn", "4b", 0, 0, 0.5], ["As", "8d", 0.1974, 0.25, 0.125]], "relaxed_in": "r²SCAN", "starting_structure": "a calculated one from the Materials Project"}, "ground_state": {"method": "r²SCAN", "program": "our DFT code", "energy_above_hull_meV_per_atom": 0, "magnetic_order": "none"}, "notes_on_the_results": {"notes": ["Aligned by the mean electrostatic potential, HSE06's valence-band top lies 0.19 eV below r²SCAN's, and its conduction-band bottom 0.16 eV above r²SCAN's, whose gap is 0.98 eV with the supercell's settings. These values leave out spin–orbit coupling, which narrows the ground state's gap by 0.11 eV. Unless it is said below, a deep level stays put while those edges move, so its depth changes by that edge's shift.", "At a charge of +1, it has 2 Be at 1.67 Å and 2 Sn at 2.52 to 2.63 Å, where As had 2 Be at 2.28 Å and 2 Sn at 2.62 Å. At a charge of 0, with one unpaired electron and 43% of the atoms' spin on one Sn, it has 2 Be at 1.63 Å and 1 Sn at 2.27 Å, where As had 2 Be at 2.28 Å and 2 Sn at 2.62 Å (of which 1 Sn is now 3.10 Å away), and lies 0.5 Å off the site. At a charge of −1, it has 2 Be at 1.52 Å and 1 Sn at 2.78 Å, where As had 2 Be at 2.28 Å and 2 Sn at 2.62 Å (of which 1 Sn is now 3.00 Å away), and lies 0.7 Å off the site. At a charge of −2, with one unpaired electron and 62% of the atoms' spin on two Sn and two As, it has 2 Be at 1.49 Å, where As had 2 Be at 2.28 Å and 2 Sn at 2.62 Å (of which 2 Sn are now 2.99 to 3.05 Å away), and lies 0.9 Å off the site.", "At a charge of −2 the defect can capture a hole from the valence-band top, which frees 0.98 eV. The atoms then move, by 2.6 amu^½ Å in mass-weighted distance, and give 0.13 eV to phonons, so the emission peaks at 0.85 eV. By the forces that set off that motion, the phonons' mean energy is 28 meV, and so the Huang–Rhys factor is 4.7. That makes the band 0.14 eV wide at half its height in the cold, and 0.20 eV at 300 K. The two states' parabolas cross 1.4 eV up, which is the classical barrier to capture without light. Any error in HSE06's gap passes into these energies. Stiff modes rule the phonons' mean energy, so the Huang–Rhys factor is a lower bound. In our tests in GaN, this method's emission peaks were 0.15 to 0.9 eV too low.", "Not every starting structure settled in the search for a distortion that traps a hole at a charge of −1, so a lower state at a charge of 0 may have been missed.", "The size correction reaches 1.6 eV, so the energy at a charge of −3 is less sure. The level (+1/0) lies inside r²SCAN's own valence band, and would leave the gap if it moved with that edge to HSE06's. The level (+1/0) lies so near the valence-band top that the charge +1 may not be stable. The charge 0 is stable by only 0.03 eV, which is within this method's error, so it may not be stable at all. Only the nearest neighbours are listed, so longer bonds may be left out.", "The remaining notes are on the crystal's structure and ground state.", "At its size, the gap in r²SCAN is typically 20 to 40% too narrow, by our tests, and can be under half the real one."]}, "run_times": {"this_property": ["Our DFT code, r²SCAN single point (8 atoms, 75 k-points): 9 s on 4 vCPUs (Intel Xeon Platinum 8375C).", "Our DFT code, HSE06 single point with band energies, 2 runs (8 atoms, 75 k-points, bands at 1 k-point): 29 s each on 16 vCPUs.", "Our DFT code, r²SCAN single point with band energies (8 atoms, 5×5×5 k-mesh, bands at 4 k-points): 6 s on 4 vCPUs (AMD EPYC).", "Our DFT code, r²SCAN DFPT Γ-point phonons, permittivity and Born charges with their ground state (8 atoms, 147 k-points, 8×8×8 k-mesh for the density and further k-points of its own for the field's response): 5.8 min on 4 vCPUs (Intel Xeon Platinum 8375C).", "pydefect, finite-size charge corrections, 20 runs: 1 to 3 s each on 4 vCPUs (AMD EPYC), summing to 40 s.", "Its runs, timed or not, include those on the perfect crystal, and any on an element, but not those behind its hull of competing phases."]}}